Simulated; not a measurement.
{"formula": "MgHg2CdSe4", "space_group": "I-42m", "property": "relaxed structure and formation energy", "method": {"name": "r²SCAN+rVV10", "program": "dft", "known_error": "On compounds with a large volume per atom in our tests, it missed measured formation enthalpies by 0.06 eV per atom and volumes by 1.7% on average. Its competing phases and elements may have used any of our builds. Put on one zero, their energies agreed within 0.13 meV per atom in nine of ten, but about one magnetic run in fifty ended in another state."}, "notes": ["A learned potential took the relaxation's first steps, and DFT finished it. No distortion of lower symmetry was looked for, except any that an order of spins or orbitals brings, so the crystal may be unstable against one.", "The values with spin–orbit coupling rest on a further run, with no atom moved. All the others leave it out.", "The hull is built from a list of measured and predicted phases of these elements, in the same method. Most of those were relaxed by a learned potential and then loosely by DFT, which in a few left the potential's cell as it was.", "Our list of phases has no other structure of this formula, so none was compared.", "Without spin–orbit coupling, a narrow gap in r²SCAN+rVV10 of a compound of Sb, Te, Hg or Tl can be too wide as well as too narrow."], "caution": "Some of these results are doubtful; see the notes after them.", "values": {"formation_energy_eV_per_atom": -0.648, "energy_above_hull_meV_per_atom": 28, "cohesive_energy_eV_per_atom": 2.58, "band_gap_eV": 0.64, "gap_is_direct": true, "least_direct_gap_eV": 0.64, "density_g_per_cm3": 6.32, "volume_Å3_per_atom": 28.05, "magnetic_order": "none", "formation_energy_with_spin_orbit_eV_per_atom": -0.654, "band_gap_with_spin_orbit_eV": 0.55, "least_direct_gap_with_spin_orbit_eV": 0.55, "dimensions_of_bonding": 3, "is_polar": false, "nearest_neighbours_Å": {"Mg–Se": 2.56, "Cd–Se": 2.64, "Hg–Se": 2.66}, "neighbours": {"Mg": "4 Se at 2.56 Å [MgSe₄ tetrahedron]", "Hg": "4 Se at 2.66 Å [HgSe₄ tetrahedron]", "Cd": "4 Se at 2.64 Å [CdSe₄ tetrahedron]", "Se": "1 Mg at 2.56 Å, 1 Cd at 2.64 Å and 2 Hg at 2.66 Å"}, "lowest_mixture_of_other_formulas": [{"formula": "HgSe", "space_group": "P3_221", "share_of_atoms": 0.5, "formation_energy_eV_per_atom": -0.254, "structure_is_from": "the Materials Project"}, {"formula": "CdSe", "space_group": "P6_3mc", "share_of_atoms": 0.25, "formation_energy_eV_per_atom": -0.726, "structure_is_from": "the Materials Project"}, {"formula": "MgSe", "space_group": "Fm-3m", "share_of_atoms": 0.25, "formation_energy_eV_per_atom": -1.473, "structure_is_from": "the Materials Project"}], "energy_above_that_mixture_meV_per_atom": 28}, "structure": {"cell": {"a": 6.097, "c": 12.075}, "sites": [["Mg", "2a", 0, 0, 0], ["Hg", "4d", 0, 0.5, 0.25], ["Cd", "2b", 0, 0, 0.5], ["Se", "8i", 0.2445, 0.2445, 0.1208]], "relaxed_in": "r²SCAN+rVV10", "before_relaxation": {"source": "a calculated one from the Alexandria database", "space_group": "I-42m", "cell": {"a": 6.191, "c": 12.299}, "sites": [["Mg", "2a", 0, 0, 0], ["Hg", "4d", 0, 0.5, 0.25], ["Cd", "2b", 0, 0, 0.5], ["Se", "8i", 0.2442, 0.2442, 0.1204]]}}, "notes_on_the_results": {"notes": ["With a gap as narrow as this crystal's, r²SCAN+rVV10 can put the wrong valley lowest, as it does in Ge.", "Through its 4 Se, Mg shares corners with 8 Hg and 4 Cd. Through its 4 Se, Hg shares corners with 4 Mg, 4 Hg (Hg–Se–Hg 108°) and 4 Cd. Through its 4 Se, Cd shares corners with 4 Mg and 8 Hg.", "The formation energy is relative to hcp Mg, solid Hg, hcp Cd and trigonal Se.", "The HgSe in the mixture lies 24 meV per atom below its usual form, which is in space group F-43m (COD 9000047).", "No moments survive from a start with parallel spins.", "The band gap is direct, at Γ."]}, "run_times": {"relaxation_and_ground_state": ["r²SCAN+rVV10 single point, 4 runs (8 atoms): from 7 s (75 k-points) to 16 s (200 k-points) on 4 vCPUs, summing to 44 s.", "r²SCAN+rVV10 relaxation (8 atoms, 75 k-points, 5 steps): 24 s on 4 vCPUs (Intel Xeon Platinum 8488C).", "r²SCAN+rVV10 single point with band energies, 2 runs (8 atoms, 5×5×5 k-mesh): 7 s (bands at 3 k-points) and 26 s (bands at 70 k-points) on 4 vCPUs.", "r²SCAN+rVV10+SOC single point with band energies (8 atoms, 75 k-points, bands at 9 k-points): 50 s on 4 vCPUs (Intel Xeon Platinum 8488C).", "Together these used 10 vCPU-minutes."]}}